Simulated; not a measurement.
{"fragment": "H", "formula": "H", "covered_by": "H*, 12 in the cell, or 10.8 a nm²", "face": "CoSi₂(111)", "about": "Part of a network of reactions for the thermal atomic layer deposition of CoSi2 on itself. The slab was cut from the crystal at rev-vdW-DF2's lattice (a = 5.349 Å), and is 10.7 Å thick, with its lowest 50% of atoms held and Si outermost. In rev-vdW-DF2 it had the lowest surface energy of 18 endings of 9 low-index faces that aren't polar, each in its smallest cell, at chemical potentials midway between those of the film's equilibria with its two neighbouring solids. In rev-vdW-DF2's tests of this slab with Cl, CO and an adatom, a finer k-mesh than the energies' moved an energy of adsorption by up to 0.02 eV (1.6%), a wider cell (where the site was the same) by 0.01 eV (1.2%), and more held layers by 0.09 eV (7.5%), where the percentages are of those energies' mean size.", "method": "Plane-wave PAW DFT in our DFT code. rev-vdW-DF2 made the structures and vibrations, from starts that learned potentials proposed, and r²SCAN+rVV10, optB88-vdW and RPBE are single points on those structures. optB88-vdW is close kin to rev-vdW-DF2, so their agreement shows little. RPBE has no dispersion, so it binds large fragments too weakly, to the slab and to each other. A star marks what is adsorbed. Energies are electronic, with no zero-point energy unless they say so. PET-MAD ran with D3 dispersion. The slab is Co36Si72, with its lowest 54 atoms held, in a cell of 1.12 nm² by 25 Å, with a dipole correction. Its k-mesh is 2×2 shifted for structures and 3×3 shifted for energies, which are extrapolated from a Gaussian smearing of 0.2 eV. Each energy had a search for lower electronic states. rev-vdW-DF2's also tested for a magnet, and the other methods have spin only where it found one. In a bond or a structure the slab's atoms are marked (s) and the layer's (l), and z is from the slab's highest atom under the layer alone. Atoms count as bonded within 1.22 times the sum of their covalent radii plus 0.1 Å, and hollows of different stacking aren't told apart. Wavenumbers are with the slab held still, so by the reduced mass the stretch of a bond to one of its atoms is too low, by up to about half where that atom is much the lighter. The layer is held still too, so the stretch of a heavy atom's bond to one of its light atoms can be several times too low. The layer's copies are spectators, and whatever the equation names is added to them. Every structure has that same count, which stay whole on the slab but are arranged anew, and its energy is taken against the layer alone, as its own search arranged it, which needn't be the lowest way. What is added can squeeze the spectators into the rest of a small cell, which can cost more than on a wide face at this coverage. Only a metal atom that is added, bare or in a complex, may bond to spectators, and not if one of its ligands is their like. Any other bond to one counts as another species, and so as another step. Whether such a layer would form, or last at a process's temperature, isn't tested here.", "the_layer_alone_in_rev-vdW-DF2": {"copies_by_their_bonds": {"H to 1 Co and 1 Si": 9, "H to 1 Si": 3}}, "known_errors": ["Against 9 binding energies of H, O and small molecules on Ru, Rh and Ir, derived from measurements, the mean absolute error was 0.33 eV (29% of the mean size) in rev-vdW-DF2, 0.49 (43%) in r²SCAN+rVV10, 0.33 (29%) in optB88-vdW and 0.29 (25%) in RPBE. In rev-vdW-DF2, all of them were too strong. RPBE's error is mostly that of NH₃ and two alkanes, which it binds too weakly or not at all. In rev-vdW-DF2, 7 differences between them of over 0.2 eV (0.61 on average) were 25% off, and 100% had the right sign. So rev-vdW-DF2 missed our pass mark (0.2 eV and 25%, with differences under 50% off and 85% right in sign). Trends between faces are barely tested. No measured case had a halogen, a precursor or a large ligand, or was on Mo or a compound.", "That check is of clean faces. Among spectators only two values were checked, water's binding among O on Ru and CO's barrier to burning among O on Rh (with 0.44 of a layer, against the measured 0.5), and the mean absolute error was 0.18 eV (20% of the mean size) in rev-vdW-DF2, 0.33 (37%) in r²SCAN+rVV10, 0.18 (21%) in optB88-vdW and 0.27 (30%) in RPBE. These are too few for a pass.", "A lower arrangement may exist. A fragment that is no step's reactant has seldom had such a start.", "Of 161 random states and tops on covered faces, a search twice as long from another seed found one lower by over 0.1 eV for 29 (18%), by 1.12 eV at most, and only a higher one for 25. It found one for 1 of the 2 that had none.", "In 14 random cases with no spin in the narrower cells, VASP's r²SCAN+rVV10 gave the saddles' heights over their two ends within 0.008 eV of this program's on average (1.0% of their mean size), and 0.04 eV at worst."], "search": "The learned potential PET-MAD relaxed 65 starts, and then 32 changes to the lowest. Another learned potential relaxed the lowest again. DFT relaxed 5 of the proposed structures.", "reaction": "0.5 H2(g) → H*", "its_energy_eV": {"covered": {"rev-vdW-DF2": -0.29, "r²SCAN+rVV10": -0.33, "optB88-vdW": -0.32, "RPBE": -0.18, "range": "0.15 eV, 54% of their mean size (0.04 eV without RPBE)", "signs": "agree"}, "clean": {"rev-vdW-DF2": -0.35, "r²SCAN+rVV10": -0.5, "optB88-vdW": -0.31, "RPBE": -0.27}}, "rise_from_the_clean_face_eV": {"rev-vdW-DF2": 0.07, "r²SCAN+rVV10": 0.17, "optB88-vdW": -0.01, "RPBE": 0.09, "range": "0.18 eV, of values near zero (0.18 eV without RPBE)", "signs": "too near zero to tell"}, "in_rev-vdW-DF2": {"bonded": "H to 1 Si", "bonded_on_the_clean_face": "H to 1 Co and 1 Si", "bonds_to_the_slab_Å": {"H1–Si(s)": [1.5]}, "bader_charge_e": -0.62, "work_function_eV": {"the_layer_alone": 4.57, "with_it": 4.66}, "wavenumbers_cm-1": "588 595 2017", "to_the_nearest_spectators_Å": ["H1–H(l) 2.70", "H1–H(l) 2.75", "H1–H(l) 2.79"], "structure_Å": "H1 0.00 0.00 1.49; Si(s) 0.03 -0.01 -0.01; H(l) -2.47 0.74 0.69; H(l) 0.65 -2.55 0.69; H(l) 1.95 1.84 0.72"}, "run_times": ["a search for a fragment's layers with the learned potential PET-MAD (134 atoms): 1,707 s on 16 vCPUs (AMD EPYC).", "anneals by molecular dynamics, and relaxations with a learned potential, and not DFT (120 atoms): 94 s on one shared H100.", "relaxations with a learned potential, and not DFT, 2 runs (120 to 121 atoms): 1 s each on one shared H100.", "rev-vdW-DF2 relaxation of a slab in our DFT code, 10 runs (120 to 121 atoms): 40 to 112 s each on 16 vCPUs (AMD EPYC, Intel Xeon).", "rev-vdW-DF2 single point on a slab in our DFT code, with a search for lower electronic states, 4 runs (120 to 121 atoms): 102 to 381 s each on 16 vCPUs (AMD EPYC, Intel Xeon).", "a search for a fragment's poses with the learned potential PET-MAD (109 atoms): 80 s on 16 vCPUs (Intel Xeon).", "a search for a fragment's poses among spectators with the learned potential PET-MAD (121 atoms): 227 s on 16 vCPUs (Intel Xeon).", "r²SCAN+rVV10 single point on a slab in our DFT code, with a search for lower electronic states, 2 runs (120 to 121 atoms): 115 to 171 s each on 16 vCPUs (AMD EPYC).", "optB88-vdW single point on a slab in our DFT code, with a search for lower electronic states, 2 runs (120 to 121 atoms): 42 to 48 s each on 16 vCPUs (AMD EPYC).", "RPBE single point on a slab in our DFT code, with a search for lower electronic states, 2 runs (120 to 121 atoms): 42 to 46 s each on 16 vCPUs (AMD EPYC).", "rev-vdW-DF2 force constants of an adsorbate by finite differences in our DFT code (121 atoms): 90 s on 16 vCPUs (AMD EPYC)."]}